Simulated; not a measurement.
{"formula": "Tl5TaS4Cl2", "space_group": "Amm2", "property": "refractive index and optical absorption", "method": {"name": "r²SCAN with spin–orbit coupling, by independent particles, with the shift that would give HSE06's gap without the coupling, and without excitons, local fields or phonons", "program": "dft", "known_error": "In our tests it missed 15 measured gaps of compounds of Tl, Pb or Bi by 0.4 eV on average, mostly too low, and eight refractive indices were 4% too high."}, "notes": ["Each transition is smeared by 0.1 eV, which limits how well an onset is placed.", "In our tests on five halides of Tl or Pb, HSE06's gap with the coupling was 0.4 to 1.0 eV narrower than the measured one.", "The remaining notes are on the crystal's structure and ground state.", "The gap in r²SCAN+rVV10 is typically 20 to 30% too narrow, by our tests.", "With spin–orbit coupling a gap in r²SCAN+rVV10 is usually too narrow, so it needn't be nearer the real one than the gap without."], "structure": {"cell": {"a": 9.634, "b": 9.829, "c": 7.782}, "sites": [["Tl", "2a", 0, 0, 0], ["Tl", "8f", 0.2582, 0.1895, 0.4969], ["Ta", "2b", 0.5, 0, 0.9562], ["S", "4c", 0.3043, 0, 0.1196], ["S", "4e", 0.5, 0.19, 0.7894], ["Cl", "4d", 0, 0.2482, 0.7546]], "relaxed_in": "r²SCAN+rVV10", "starting_structure": "a calculated one from the Alexandria database"}, "values": {"refractive_index_at_long_wavelengths": 2.45, "electronic_permittivity": 5.98, "refractive_index_at_589_nm": 2.68, "refractive_index_at_589_nm_by_polarisation": {"along a": 2.77, "along b": 2.67, "along c": 2.58}, "birefringence_at_long_wavelengths": 0.124, "birefringence_at_589_nm": 0.183, "abbe_number": null, "onset_of_direct_absorption_at_1_per_μm_eV": 2.65, "onset_above_band_gap_eV": 0.56, "onset_of_direct_absorption_at_10_per_μm_eV": 3.08, "direct_absorption_at_589_nm_per_μm": 0, "efficiency_of_an_ideal_solar_cell_0.5_μm_thick_by_direct_absorption_percent": 8.8}, "ground_state": {"method": "r²SCAN+rVV10", "program": "dft", "energy_above_hull_meV_per_atom": 49, "magnetic_order": "none"}, "notes_on_the_results": {"notes": ["Every transition is moved up by 0.39 eV, which without the coupling would make the least direct gap 2.51 eV, as in HSE06. The coupling narrows r²SCAN's least direct gap by 0.17 eV, to 1.95 eV, which the shift makes 2.34 eV. It narrows r²SCAN's band gap by 0.32 eV, and the same change turns the 2.41 eV in HSE06 into 2.09 eV.", "Direct absorption that is under 1 per μm, but can still matter in a thick piece, begins at the least direct gap of 2.34 eV.", "Some polarisation reaches 1 per μm at 2.53 eV, and at 2.80 eV all of them do, a spread of 0.27 eV. By axis, it is first reached at 2.53 eV along a, 2.80 eV along b and 2.73 eV along c.", "Up to 9 eV, the mean ε₂, smoothed by 0.1 eV, has a peak of 8.1 at 4.3 eV.", "The mean index rises by 0.2511 from 656 to 486 nm, for an Abbe number of 6.7, which doesn't count, since the crystal absorbs at or near those wavelengths.", "Sunlight (AM1.5G) offers 12.7 mA/cm² above the band gap of 2.09 eV, of which a film 500 nm thick on a mirror, with no reflection at its front, absorbs 5.4 by direct transitions. With only the radiative loss of a perfect absorber with that gap, a film's efficiency would be 8.8%.", "Without the coupling, by the same functional and shift, absorption would reach 1 per μm at 2.79 eV, which is 0.38 eV above its band gap of 2.41 eV; the spread between polarisations would be 0.38 eV; the index at 589 nm would be 2.60; a film's efficiency would be 7.5%."]}, "run_times": {"this_property": ["r²SCAN single point, 2 runs (12 atoms): 16 s (32 k-points) and 30 s (108 k-points) on 4 vCPUs (Intel Xeon).", "r²SCAN single point with band energies (12 atoms, 32 k-points, bands at 56 k-points): 6 s on 16 vCPUs (AMD EPYC).", "r²SCAN single point with band energies (12 atoms, 32 k-points, bands at 19 k-points): 28 s on 4 vCPUs (Intel Xeon).", "HSE06 single point with band energies (12 atoms, 32 k-points, bands at 1 k-point): 22 s on 16 vCPUs (Intel Xeon).", "r²SCAN+SOC single point with band energies (12 atoms, 32 k-points, with a search for the band edges over many further k-points): 20 s on 16 vCPUs (Intel Xeon).", "r²SCAN+SOC single point with independent-particle optics (12 atoms, 63 k-points, 1,701-point k-mesh for the optics, 256 bands): 20 min on 16 vCPUs (Intel Xeon).", "r²SCAN single point with independent-particle optics (12 atoms, 63 k-points, 1,701-point k-mesh for the optics, 128 bands): 73 s on 16 vCPUs (Intel Xeon).", "r²SCAN single point with independent-particle optics (12 atoms, 48 k-points, 24-point k-mesh for the optics, 128 bands, k·p interpolation between the k-points): 1.9 min on 4 vCPUs (Intel Xeon).", "Together these used 6.0 vCPU-hours."]}}